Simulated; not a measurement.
{"formula": "Y2FeGa8", "space_group": "P4/mmm", "property": "magnetocrystalline anisotropy and orbital moments", "method": {"name": "r²SCAN with spin–orbit coupling, in the projected form, by second variation, summed by tetrahedra", "program": "dft", "known_error": "On 20 ferromagnetic metals in our tests, given their measured structures and orders, it had the measured easy direction for 16 and the anisotropy constant within a factor of two for 10, but another order can reverse its sign. r²SCAN has no unique form for spins that can tilt. On 60 random magnets with small cells, in the DFT code but with smearing, older PAW data and coarser k-meshes, the spin–orbit part in its multicollinear form, which we trust less, differed from the projected form's by a median of 21%, and had the other sign for 6. In the projected form, second variation came within 10% of self-consistent runs for 56 of the 58 of those that had both."}, "notes": ["In the calculated order, spins are opposed in all of the Fe–Fe pairs at 4.22 Å and in none at 5.97 Å. The real crystal's pattern can be another.", "The anisotropy is for 0 K, and includes the dipolar energy. We haven't tested the orbital moments against measurements.", "The remaining notes are on the crystal's structure and ground state.", "r²SCAN puts the magnetic metals Cr, Fe and Co too low in energy beside many of their compounds, so one that has been made can seem unstable, most of all where that element is among its competing phases.", "r²SCAN can give a metal moments that are too large, or that the real one lacks, and can choose the wrong order."], "values": {"anisotropy_constant_MJ_per_m3": -0.22, "anisotropy_energy_meV_per_magnetic_atom": -0.28, "easy_plane_at_right_angles_to": "c", "direction_is_clear_of_the_k_point_error": true, "orbital_moments_μB": {"spins along c": {"Fe": 0.049}, "spins along a": {"Fe": 0.064}}}, "structure": {"cell": {"a": 4.222, "c": 11.124}, "sites": [["Y", "2g", 0, 0, 0.3074], ["Fe", "1a", 0, 0, 0], ["Ga", "2e", 0, 0.5, 0.5], ["Ga", "2h", 0.5, 0.5, 0.3058], ["Ga", "4i", 0, 0.5, 0.1168]], "relaxed_in": "r²SCAN", "starting_structure": "a calculated one from the Alexandria database"}, "ground_state": {"method": "r²SCAN", "program": "dft", "energy_above_hull_meV_per_atom": 30, "magnetic_order": "antiferromagnetic"}, "notes_on_the_results": {"notes": ["Spin–orbit coupling is added to the collinear state by second variation. In r²SCAN the spin moments within atomic spheres are Fe ±2.05 μB.", "The spins lie in the plane at right angles to c. Along c they cost 0.277 meV per magnetic atom more, so K = −0.224 MJ/m³, to within about 0.007 from the k-points and how they are summed.", "In meV per magnetic atom, the energy along a less that along c is made of −0.282 from spin–orbit coupling in second variation with smearing, −0.002 from removing the smearing and +0.007 from the dipolar fields between the atoms (without a sample's shape). Half the change in each element's spin–orbit energy is Y −0.033, Fe −0.154, Ga −0.094. That splits what two elements cause together equally between them, and would add up to the first part if second order were exact.", "Orbital moments are means over a site's atoms, projected on orthogonalised (Löwdin) atomic orbitals, in second variation, and positive where parallel to the atom's spin.", "The dipolar part is summed over the spin density of the run without spin–orbit coupling. It leaves out each atom's field on itself, taking an atom to be all the points that lie nearest to it. With touching spheres as the atoms, it would be +0.008 meV per magnetic atom, in place of +0.007.", "In its projected form, r²SCAN sees the spin density only along the direction that is being tested, so a tilt of the spins away from that direction has no exchange field.", "The finest k-mesh has 1,176 points. The directions' energies are summed on it by tetrahedra, which have no smearing but converge more slowly with the k-mesh. The density, the spin and orbital moments and the elements' shares have a Gaussian smearing of 0.1 eV. The PAW data and the cutoff, of 561 eV, are the defaults of the DFT code."]}, "run_times": {"this_property": ["r²SCAN single point (22 atoms, 147 k-points, spin-polarised): 53 s on 8 vCPUs (Intel Xeon).", "NumPy and SciPy, dipolar sum over the spin density: 19 s on 8 vCPUs (Intel Xeon).", "r²SCAN single point with force-theorem magnetic anisotropy, continued from the converged state (22 atoms, 147 k-points, 1,176-point k-mesh for the non-self-consistent bands, spin-polarised): 12 min on 8 vCPUs (Intel Xeon).", "Together these used 1.7 vCPU-hours."]}}